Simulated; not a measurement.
{"formula": "Ba4In2O7", "space_group": "Cmcm", "property": "band gap under pressure", "method": {"name": "r²SCAN+rVV10, from cells of slightly less and more volume with the shape and atoms relaxed, at 0 K", "program": "dft", "known_error": "In our tests of r²SCAN on nine mostly stiff crystals without moments, the gap's dE/d ln V was on average 1.0 eV from the measured one and its dE/dP 7 meV per GPa, though a soft crystal's error per GPa can be many times that."}, "notes": ["Its molecules, chains or layers are only weakly bound to one another, so the modulus, and any slope per GPa, is rough.", "The remaining notes are on the crystal's structure and ground state.", "The gap of an oxide of Zn, Cd, In or tetravalent Sn in r²SCAN+rVV10 is often half the real one."], "caution": "Some of these results are doubtful; see the notes after them.", "values": {"gap_slope_with_pressure_meV_per_GPa": 92.0, "gap_slope_with_log_volume_eV": -4.96, "least_direct_gap_slope_with_log_volume_eV": -4.73, "hydrostatic_bulk_modulus_GPa": 54.0}, "structure": {"cell": {"a": 5.9, "b": 27.827, "c": 5.913}, "sites": [["Ba", "4c", 0, 0.0483, 0.25], ["Ba", "4c", 0, 0.1857, 0.25], ["Ba", "4c", 0, 0.3135, 0.25], ["Ba", "4c", 0, 0.4473, 0.25], ["In", "4c", 0, 0.611, 0.25], ["In", "4c", 0, 0.8754, 0.25], ["O", "4c", 0, 0.5369, 0.25], ["O", "4c", 0, 0.7941, 0.25], ["O", "4c", 0, 0.9545, 0.25], ["O", "16h", 0.2429, 0.3714, 0.5068]], "relaxed_in": "r²SCAN+rVV10", "starting_structure": "a calculated one from the Alexandria database"}, "ground_state": {"method": "r²SCAN+rVV10", "program": "dft", "energy_above_hull_meV_per_atom": 89, "band_gap_eV": 2.01, "magnetic_order": "none"}, "notes_on_the_results": {"notes": ["With 2% less and more volume (steps of 0.02 in ln V), and the shape and atoms relaxed, the pressure changes by +1.22 and −0.94 GPa, which is a bulk modulus of 54.0 GPa. Each 1% of volume changes a by 0.23%, b by 0.54% and c by 0.23%.", "The r²SCAN+rVV10 gap changes by +95 meV when squeezed and by −103 meV when stretched, so dE/d ln V is −4.96 eV and dE/dP is 92.0 meV per GPa.", "The least direct gap changes by +91 meV when squeezed and by −98 meV when stretched, so its dE/d ln V is −4.73 eV and its dE/dP is 87.7 meV per GPa.", "Its elastic constants didn't settle whether the structure is mechanically stable, and these results are for it with its symmetry kept.", "The remaining notes are on the crystal's structure and ground state.", "Learned potentials relaxed some other structures of this formula and put them higher, and DFT didn't calculate them, so one may still be lower."]}, "run_times": {"this_property": ["r²SCAN+rVV10 relaxation in a fixed cell, 8 runs (26 atoms, 80 k-points): from 21 s (2 steps) to 46 s (6 steps) on 16 vCPUs (AMD EPYC), summing to 4.6 min.", "r²SCAN+rVV10 single point with band energies, 3 runs (26 atoms, 20 k-points): from 11 s (bands at 24 k-points) to 18 s (bands at 34 k-points) on 16 vCPUs (AMD EPYC), summing to 41 s.", "Together these used 84 vCPU-minutes."]}}